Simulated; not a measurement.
{"formula": "Na3Mn2TaSe6", "space_group": "C2/m", "property": "magnetic ground state among collinear orders", "method": {"name": "r²SCAN", "program": "dft", "known_error": "On insulators without a U in our tests, it told rightly whether a magnet has a net moment or is an antiferromagnet in 124 of 135, missed measured ordered moments by 0.4 μB on average, and gave an order to 9 of 22 that really have none. Its competing phases and elements may have used any of our builds. Put on one zero, their energies agreed within 0.13 meV per atom in nine of ten, but about one magnetic run in fifty ended in another state."}, "notes": ["The moments are spins alone, and a site's is that within a sphere whose radius is about 0.4 of its atom's shortest bond.", "The values with spin–orbit coupling rest on a further run, with no atom moved and the spins started along c. All the others leave it out."], "caution": "Some of these results are doubtful; see the notes after them.", "structure": {"cell": {"a": 6.722, "b": 11.648, "c": 7.179, "beta": 108.24}, "sites": [["Na", "2a", 0, 0, 0], ["Na", "4g", 0, 0.3302, 0], ["Mn", "4h", 0, 0.1661, 0.5], ["Ta", "2d", 0, 0.5, 0.5], ["Se", "4i", 0.2517, 0, 0.7145], ["Se", "8j", 0.2319, 0.3396, 0.7148]], "relaxed_in": "r²SCAN", "starting_structure": "a calculated one from the Alexandria database"}, "values": {"magnetic_order": "antiferromagnetic", "kind_of_order_is_decided_in_this_method": true, "net_moment_μB_per_formula_unit": 0.0, "site_moments_μB": {"Mn": [4.38, -4.38]}, "with_spin_orbit": {"sizes_of_spin_moments_μB": {"Mn": 4.38}}, "without_it_on_the_same_k_points": {"sizes_of_spin_moments_μB": {"Mn": 4.38}}, "list_of_orders": [{"order": "the ground state's order (spins opposed in all of the Mn–Mn pairs at 3.87 Å, all at 3.89 Å and half at 7.18 Å)", "energy_meV_per_magnetic_atom": -28}, {"order": "spins opposed in all of the Mn–Mn pairs at 3.87 Å, half at 3.89 Å and 3/4 at 7.18 Å", "energy_meV_per_magnetic_atom": -17.8}, {"order": "spins opposed in all of the Mn–Mn pairs at 3.87 Å, half at 3.89 Å and 1/4 at 7.18 Å", "energy_meV_per_magnetic_atom": -17.7}, {"order": "spins opposed in none of the Mn–Mn pairs at 3.87 Å, all at 3.89 Å and half at 7.18 Å", "energy_meV_per_magnetic_atom": -17.1}, {"order": "parallel spins", "energy_meV_per_magnetic_atom": 0}]}, "ground_state": {"method": "r²SCAN", "program": "dft", "energy_above_hull_meV_per_atom": 22}, "notes_on_the_results": {"notes": ["By their coarse meshes of k-points, the list's energies can be several meV off.", "Spins are opposed in all of the Mn–Mn pairs at 3.87 Å and in all at 3.89 Å. The spins form alternating (010) layers, 1.9 to 3.9 Å apart.", "This is the lowest state found from 12 collinear starts. The list's distances and energies, per Mn, are from rougher runs with fewer k-points, on the structure relaxed from parallel spins. With the full k-points, and relaxed only where that promised a gain, this state lies 28 meV per Mn below parallel spins. Relaxing this order promised next to no gain, so its structure is the one to which the parallel start relaxed. The list leaves out further states, from −12.8 up.", "Without a U, the gap in r²SCAN of a compound with moments on an open d shell can be several times too narrow."]}}